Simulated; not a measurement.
{"subject": "Diffusion of one Pd adatom on Pt(110)", "series": ["Adatoms on Pt(110), in which the adatom changes", "Pd adatoms on metals' fcc (110) faces, in which the substrate's metal changes"], "substrate": "The cell has Pt₈₄ and one adatom, in 11.08 × 11.76 Å at 90°, and is 23.8 Å high. It was cut from the fcc crystal (a = 3.918 Å in PBEsol), with close-packed rows along x, and its lowest 36 atoms are held. The clean slab was relaxed in each semilocal method, also from one random shake, which found nothing lower by over 0.02 eV. No other reconstruction was tried, whatever the real face does.", "method": {"PBEsol": "Plane-wave PAW in the DFT code, with a cutoff of 420 eV (the middle of a smooth one), 3 × 3 k-points centred on Γ, Gaussian smearing of 0.15 eV extrapolated to zero, and a dipole correction. Sites and saddles were run without spin, unless a test of each found a lower magnetic state. Each site and saddle is converged to 0.03 eV/Å on DFT's own forces, and each saddle's DFT curvature along its path is negative or nearly zero, unless a doubt says otherwise. Forces had an SCF tolerance of 1e-6 eV an atom, which is looser than the default. Each energy had the default, and the program's search for lower electronic states. In a magnetic slab that search keeps the order of the slab's moments.", "r²SCAN+rVV10": "Converged in the same way at its own lattice constant (+0.2%), with a cutoff of 570 eV. Its points began at PBEsol's, and it had no search of its own for other sites or paths.", "RPBE": "Converged in the same way at its own lattice constant (+1.9%), with a cutoff of 420 eV. Its points began at PBEsol's, and it had no search of its own for other sites or paths.", "search": "The learned potential PET-MAD-S v1.6.0 and then PET-OMAD-S v1.0.0, corrected to this case's 24 PBEsol points, proposed the structures. From 9 unlike places it found 1 site and traced 2 paths between sites, and 2 exchanges with one surface atom, of which DFT followed the lowest if it came within about 0.6 eV of the hops. Every energy here is DFT's, but which sites a saddle joins, and the stability of each point in other directions, rest on that corrected potential.", "left_out": "The energies have no zero-point or thermal part, and no spin–orbit coupling. The cell is neutral, and the surface has no defects but those named."}, "known_errors": ["Against 87 measured barriers on flat faces, mostly of metals, r²SCAN+rVV10's median error is 26% (0.08 eV), more often too high than too low, which misses our mark of 20%. Between cases that share an adatom or a substrate and differ by over 0.1 eV, it has the right order in 169 of 186 pairs, with a mean error of 47% of the mean difference. The measurements have errors too, and those of different laboratories sometimes differ severalfold. On the 67 that all three have, the median errors are 25% in r²SCAN+rVV10, 26% in PBEsol and 19% in RPBE.", "Against 26 measured adsorption energies of metal atoms, nearly all on metals, r²SCAN+rVV10's median error is 26% (0.53 eV; always guessing the measured median gives 15%), and it binds too strongly in 21. That misses our mark of 10%.", "A harder search from other starts, begun on another potential, was made for 24 random cases of this sort. It changed none of 31 barriers by over 0.03 eV, and 2 more had a value in only one of the searches. Rearranged structures are only met by chance, and it met one over 0.1 eV below the usual search's lowest in 1 of those cases. In one its lowest site was 1.6 eV (20%) higher.", "In 15 random cases on flat metals, two more layers with a finer k-mesh and more vacuum changed barriers by a mean of 0.01 eV (2% of their mean size) and at most 0.03 eV, and adsorption energies by a mean of 0.04 eV (1% or less of their mean size) and at most 0.14 eV. In 1 case the larger cell gave no barrier. In one more the two cells' lowest sites were unlike structures, 2.8 eV apart.", "In 11 random cases on flat metals, a wider cell changed barriers by a mean of 0.01 eV (3% of their mean size) and at most 0.07 eV, and adsorption energies by a mean of 0.04 eV (1% of their mean size) and at most 0.11 eV. In one more the two cells' lowest sites were unlike structures, 1.1 eV apart."], "meanings": "An adsorption energy is from the clean slab and the free atom, and is negative where the atom binds. A barrier for hopping is the highest saddle on the lowest route that was found from the adatom's lowest site to a copy of it, less that site's energy. A structure counts as rearranged, and not as a site, if an atom of the slab has left its place, or if the adatom lies over 2 Å below where it would touch the slab from above (by covalent radii). In an exchange the adatom takes a surface atom's place, and that atom becomes the adatom. Its barrier also counts from the lowest site.", "doubts": ["Some of these results are doubtful; see the notes after them."], "energies_eV": {"barrier for hopping, in the easiest direction": {"PBEsol": 0.787, "r²SCAN+rVV10": 0.741, "RPBE": 0.63}, "barrier for hopping, in any other direction": {"PBEsol": 1.506, "r²SCAN+rVV10": 1.435, "RPBE": 1.112}, "barrier for exchange with a surface atom": {"PBEsol": 0.966, "r²SCAN+rVV10": 0.871, "RPBE": 0.805}, "adsorption energy": {"PBEsol": -4.523, "r²SCAN+rVV10": -4.496, "RPBE": -3.243}}, "agreement_between_methods": ["The barrier for hopping spans 0.157 eV among these 3 methods, or 22% of their mean size.", "The adsorption energy spans 1.280 eV among these 3 methods, or 31% of their mean size.", "Of the easiest hop and exchange, the easiest hop is lower in PBEsol, r²SCAN+rVV10 and RPBE.", "They agree on the sign of each energy that more than one of them gives."], "rates_per_second": {"about": "At 25, 100, 250 and 400 °C, for crossing one copy of that saddle from the site that its barrier counts from, by transition-state theory with no tunnelling or recrossing. Every method takes PBEsol's prefactors, which treat the adatom alone, on a held slab, as a quantum harmonic oscillator. The prefactors haven't been checked against measurements, and an error of 0.1 eV in a barrier changes a rate 49-fold at 25 °C and 5.6-fold at 400 °C.", "hopping, in the easiest direction": {"prefactor": "2.5e12, 2.5e12, 2.5e12, 2.5e12 (from vibrations of 2.6, 4.0 and 4.7 THz at the site, and 4.1 and 4.7 THz across the saddle)", "PBEsol": "1.2e-1, 5.8e1, 6.5e4, 3.2e6", "r²SCAN+rVV10": "7.4e-1, 2.4e2, 1.8e5, 7.0e6", "RPBE": "5.6e1, 7.7e3, 2.1e6, 4.8e7", "fastest_over_slowest": "4.5e2, 1.3e2, 33, 15"}, "hopping, in any other direction": {"prefactor": "2.9e12, 2.8e12, 2.8e12, 2.8e12 (from vibrations of 2.6, 4.0 and 4.7 THz at the site, and 3.4 and 5.0 THz across the saddle)", "PBEsol": "1.0e-13, 1.3e-8, 8.8e-3, 1.5e1", "r²SCAN+rVV10": "1.6e-12, 1.2e-7, 4.3e-2, 5.1e1", "RPBE": "4.6e-7, 2.7e-3, 5.5e1, 1.3e4", "fastest_over_slowest": "4.6e6, 2.1e5, 6.2e3, 8.9e2"}, "exchange with a surface atom": {"prefactor": "2.5e12, 2.5e12, 2.5e12, 2.5e12 (assumed to be that for hopping in the easiest direction, so these rates may be tenfold off or more)", "PBEsol": "1.2e-4, 2.2e-1, 1.2e3, 1.5e5", "r²SCAN+rVV10": "4.7e-3, 4.3e0, 1.0e4, 7.5e5", "RPBE": "6.1e-2, 3.3e1, 4.4e4, 2.3e6", "fastest_over_slowest": "5.3e2, 1.5e2, 36, 16"}}, "routes_in_PBEsol": {"barrier for hopping, in the easiest direction": "The route runs along the close-packed rows. On the corrected potential the route has 1 move, of 2.8 Å, and advances by (2.8, 0.0) Å.", "barrier for hopping, in any other direction": "The route runs across the close-packed rows. On the corrected potential the route has 1 move, of 3.9 Å, and advances by (0.0, -3.9) Å.", "barrier for exchange with a surface atom": "On the corrected potential the Pt atom that is pushed out ends 4.9 Å from where the adatom was, across the close-packed rows."}, "sites_and_saddles_in_PBEsol": {"lowest site": {"place": "a hollow of the trough", "nearest_neighbours_A": "1 Pt at 2.64, 4 Pt at 2.66", "height_over_the_clean_slab's_outermost_atom_A": 1.28, "most_displaced_atom_of_the_slab": "Pt, by 0.21 Å", "adatom's_Bader_charge_e": 0.08, "adatom's_Hirshfeld_moment_muB": 0.0, "change_in_the_work_function_eV": -0.1, "atoms_around_the_adatom_A": "Pd 0.00 0.00 0.00; Pt 0.00 0.00 -2.64; Pt -1.38 -1.92 -1.22; Pt -1.38 1.92 -1.22; Pt 1.39 -1.92 -1.22; Pt 1.39 1.92 -1.22; Pt -2.78 0.00 -2.45; Pt 2.78 0.00 -2.45"}, "saddle of the hop in the easiest direction": {"energy_over_the_lowest_site_eV": 0.787, "place": "a long bridge, in the trough", "nearest_neighbours_A": "2 Pt at 2.50, 2 Pt at 2.91", "height_over_the_clean_slab's_outermost_atom_A": 1.41, "most_displaced_atom_of_the_slab": "Pt, by 0.13 Å", "adatom's_Bader_charge_e": 0.12, "adatom's_Hirshfeld_moment_muB": 0.0, "change_in_the_work_function_eV": -0.18, "adatom's_rough_share_of_the_motion_along_the_path": 0.93, "atoms_around_the_adatom_A": "Pd 0.00 0.00 0.00; Pt 0.00 -2.08 -1.39; Pt 0.00 2.08 -1.39; Pt 1.36 0.00 -2.57; Pt -1.37 0.00 -2.57; Pt 2.75 1.97 -1.39; Pt -2.76 1.97 -1.39; Pt -2.76 -1.97 -1.39; Pt 2.75 -1.97 -1.39"}, "saddle of the hop in another direction": {"energy_over_the_lowest_site_eV": 1.506, "place": "a short bridge, on a row", "nearest_neighbours_A": "2 Pt at 2.50", "height_over_the_clean_slab's_outermost_atom_A": 2.06, "most_displaced_atom_of_the_slab": "Pt, by 0.12 Å", "adatom's_Bader_charge_e": 0.1, "adatom's_Hirshfeld_moment_muB": 0.0, "change_in_the_work_function_eV": -0.32, "adatom's_rough_share_of_the_motion_along_the_path": 0.98, "atoms_around_the_adatom_A": "Pd 0.00 0.00 0.00; Pt -1.49 0.00 -2.00; Pt 1.49 0.00 -2.00; Pt 0.00 -1.90 -3.18; Pt 0.00 1.90 -3.18; Pt -1.38 -3.90 -2.07; Pt 1.38 -3.90 -2.07; Pt -1.38 3.90 -2.07; Pt 1.38 3.90 -2.07; Pt -4.19 0.00 -2.04; Pt 4.19 0.00 -2.04"}, "saddle of the exchange": {"energy_over_the_lowest_site_eV": 0.966, "nearest_neighbours_A": "1 Pt at 2.55, 1 Pt at 2.56, 1 Pt at 2.72, 1 Pt at 2.77, 1 Pt at 2.78", "height_over_the_clean_slab's_outermost_atom_A": 0.92, "most_displaced_atom_of_the_slab": "Pt, by 1.45 Å, with its neighbours 1 Pt at 2.53, 1 Pd at 2.55, 1 Pt at 2.65, 1 Pt at 2.69, 1 Pt at 2.73 Å", "adatom's_Bader_charge_e": 0.1, "adatom's_Hirshfeld_moment_muB": 0.0, "change_in_the_work_function_eV": 0.01, "adatom's_rough_share_of_the_motion_along_the_path": 0.3, "atoms_around_the_adatom_A": "Pd 0.00 0.00 0.00; Pt 0.87 -2.39 -0.15; Pt -0.94 0.71 -2.27; Pt -2.31 -1.15 -0.85; Pt 0.45 2.59 -0.87; Pt 1.82 0.59 -2.02; Pt 3.20 -1.32 -0.82; Pt -2.27 2.64 -0.94; Pt 0.46 -1.23 -3.52; Pt -0.92 -3.07 -2.04"}, "end of the exchange": {"nearest_neighbours_A": "1 Pt at 2.67, 2 Pt at 2.70, 1 Pt at 2.73, 1 Pt at 2.78, 1 Pt at 2.80, 1 Pt at 2.81, 1 Pt at 2.82", "height_over_the_clean_slab's_outermost_atom_A": 0.16, "most_displaced_atom_of_the_slab": "Pt, by 2.77 Å, with its neighbours 1 Pt at 2.58, 1 Pt at 2.60, 1 Pt at 2.62, 1 Pt at 2.65, 1 Pd at 2.67 Å", "place": "in the place of the atom that it pushed out", "adatom's_Bader_charge_e": 0.12, "adatom's_Hirshfeld_moment_muB": 0.0, "change_in_the_work_function_eV": -0.03, "atoms_around_the_adatom_A": "Pd 0.00 0.00 0.00; Pt 1.50 -1.93 1.07; Pt -1.40 -1.88 -1.34; Pt -1.37 1.96 -1.27; Pt 1.38 1.96 -1.30; Pt -0.02 0.08 -2.78; Pt 1.38 -1.89 -1.54; Pt 2.81 0.00 -0.08; Pt -2.81 0.05 -0.16; Pt 0.01 -3.79 -0.08; Pt 0.02 3.95 -0.17; Pt 2.78 0.08 -2.81; Pt -2.78 0.06 -2.82"}}, "clean_surface": {"work_function_eV": {"PBEsol": 5.3, "r²SCAN+rVV10": 5.28, "RPBE": 5.07}, "top_layer's_d_band_centre_from_the_Fermi_level_eV": {"PBEsol": {"Pt": -2.26}}, "largest_Hirshfeld_moment_of_an_atom_muB": {"PBEsol": 0.0, "r²SCAN+rVV10": 0.25, "RPBE": 0.0}}, "free_atom": {"moment_muB": {"PBEsol": 0.0, "r²SCAN+rVV10": 0.0, "RPBE": 0.0}}, "notes_on_the_results": {"doubts": ["The clean slab is magnetic in r²SCAN+rVV10 (up to 0.25 μB on an atom), but not in PBEsol and RPBE. That magnetism may be an error of the functional, which its values then carry."]}, "run_times": ["r²SCAN+rVV10 relaxation of a bulk metal in the DFT code (1 atoms): 10 s on 8 vCPUs (AMD EPYC).", "r²SCAN+rVV10 relaxation of a clean slab (84 atoms): 2,891 s on 16 vCPUs (AMD EPYC).", "PBEsol relaxation of a bulk metal in the DFT code (1 atoms): 7 s on 8 vCPUs (AMD EPYC).", "PBEsol relaxation of a clean slab, 2 runs (84 atoms): 88 to 325 s each on 16 vCPUs (AMD EPYC).", "search for sites and paths on the learned potential PET-MAD-S v1.6.0 (85 atoms): 176 s on 8 vCPUs (AMD EPYC).", "PBEsol single points that steer the search in the DFT code, 7 runs (85 atoms): 39 to 160 s each on 16 vCPUs (AMD EPYC).", "search for sites and paths on the learned potential PET-OMAD-S v1.0.0, corrected to the DFT points so far, 6 runs (85 atoms): 84 to 272 s each on 8 vCPUs (AMD EPYC, Intel Xeon).", "PBEsol points that settle a minimum, and its search for lower states, in the DFT code, 2 runs (85 atoms): 333 to 361 s each on 16 vCPUs (AMD EPYC).", "PBEsol points that settle a saddle, and its search for lower states, in the DFT code, 3 runs (85 atoms): 380 to 382 s each on 16 vCPUs (AMD EPYC).", "PBEsol single point of a clean slab, with the search for lower states, in the DFT code (84 atoms): 344 s on 16 vCPUs (AMD EPYC).", "PBEsol states of a free atom in the DFT code (1 atoms): 14 s on 8 vCPUs (AMD EPYC).", "PBEsol single points for the adatom's vibrations in the DFT code, 3 runs (85 atoms): 183 to 205 s each on 16 vCPUs (AMD EPYC).", "r²SCAN+rVV10 single point of a clean slab, with the search for lower states, in the DFT code (84 atoms): 1,286 s on 16 vCPUs (AMD EPYC).", "r²SCAN+rVV10 states of a free atom in the DFT code (1 atoms): 141 s on 8 vCPUs (AMD EPYC).", "r²SCAN+rVV10 points that settle a minimum, and its search for lower states, in the DFT code (85 atoms): 1,277 s on 16 vCPUs (AMD EPYC).", "r²SCAN+rVV10 points that settle a saddle, and its search for lower states, in the DFT code, 3 runs (85 atoms): 1,198 to 1,816 s each on 16 vCPUs (AMD EPYC).", "RPBE relaxation of a bulk metal in the DFT code (1 atoms): 8 s on 8 vCPUs (AMD EPYC).", "RPBE relaxation of a clean slab, 2 runs (84 atoms): 88 to 364 s each on 16 vCPUs (AMD EPYC).", "RPBE single point of a clean slab, with the search for lower states, in the DFT code (84 atoms): 395 s on 16 vCPUs (AMD EPYC).", "RPBE states of a free atom in the DFT code (1 atoms): 18 s on 8 vCPUs (AMD EPYC).", "RPBE points that settle a minimum, and its search for lower states, in the DFT code (85 atoms): 454 s on 16 vCPUs (AMD EPYC).", "RPBE points that settle a saddle, and its search for lower states, in the DFT code, 3 runs (85 atoms): 411 to 459 s each on 16 vCPUs (AMD EPYC)."]}